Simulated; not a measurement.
{"formula": "Hf3ZrO8", "space_group": "P1", "property": "point defect", "of": {"defect": "interstitial H"}, "method": {"name": "DD-RSH-CAM supercell at one k-point, with the atoms held where r²SCAN left them after a search in PBEsol, and corrected for its size", "program": "VASP 6.6.1, with our DFT code for the band gap and the permittivities, and pydefect 0.10.1 for the correction", "known_error": "Hydrogen's levels were 0.13 eV from measured ones on average in eight semiconductors, though in wide gaps it came out deep where a shallow state is also seen."}, "notes": ["Charges from +1 to −1 were calculated, in a supercell of 96 atoms whose images lie 10.5 Å apart. There, at one mean-value k-point, away from Γ, VASP relaxed eleven defect structures with PBEsol, and then, with r²SCAN, the best at each charge that the defect held. A relaxation stops, often at its first step in the second functional, once it is predicted to gain under 4 meV more in the first or 8 meV in the second, and that gain is counted. One that runs out of steps may have up to 50 meV left. The size correction (after Kumagai and Oba) uses a static permittivity of 20 to 25 by axis.", "Only its likeliest places were calculated, so a lower one may have been missed. Only the nearest neighbours are listed, so longer bonds may be left out.", "The remaining notes are on the crystal's structure and ground state.", "The gap in r²SCAN is typically 20 to 30% too narrow, by our tests."], "structure": {"cell": {"a": 5.041, "b": 5.069, "c": 5.256, "alpha": 90.09, "beta": 90.01, "gamma": 90.15}, "sites": [["Hf", "1a", 0, 0, 0], ["Hf", "1a", 0, 0.5007, 0.4353], ["Hf", "1a", 0.5346, 0.5004, 0.9356], ["Zr", "1a", 0.5329, 0.0008, 0.4989], ["O", "1a", 0.1954, 0.1417, 0.3358], ["O", "1a", 0.2008, 0.6429, 0.1035], ["O", "1a", 0.3369, 0.1406, 0.8374], ["O", "1a", 0.3373, 0.6371, 0.6027], ["O", "1a", 0.7301, 0.2514, 0.1981], ["O", "1a", 0.7312, 0.7498, 0.2353], ["O", "1a", 0.8069, 0.2504, 0.7001], ["O", "1a", 0.8076, 0.7491, 0.7367]], "relaxed_in": "r²SCAN", "starting_structure": "an ordered model of a disordered alloy, made by putting other elements into a structure from the Materials Project or the Crystallography Open Database and relaxing it with the learned potential PET-OMat"}, "values": {"host_band_gap_eV": 6.78, "stable_charges": [1, -1], "transition_levels": [{"charges": "+1/-1", "above_valence_band_eV": 4.67, "below_conduction_band_eV": 2.11}]}, "ground_state": {"method": "r²SCAN", "program": "our DFT code", "energy_above_hull_meV_per_atom": 20, "magnetic_order": "none"}, "repeats": [{"of": "the study of a defect in DD-RSH-CAM", "report": ["Our DFT code repeated one DD-RSH-CAM run for each charge that counts, on the structure that was picked from VASP's runs, with its own PAW files. Counting from the valence-band top, it has (+1/−1) at 4.70 eV (4.67 eV). VASP's values are in brackets. The gap, the step from the supercell's k-point to the true valence-band top and the permittivity weren't repeated. Our DFT code's orbitals weren't examined, so VASP's runs decide which states count."], "run_times": {"this_calculation": ["Our DFT code, DD-RSH-CAM single point, 4 runs (1 k-point): from 8.9 min (97 atoms, charged cell) to 20 min (97 atoms, spin-polarised) on 16 vCPUs (AMD EPYC), summing to 48 min.", "pydefect, finite-size charge corrections, 2 runs: 3 s each on 4 vCPUs (AMD EPYC).", "Our DFT code, r²SCAN single point with band energies (12 atoms, 128 k-points, bands at 26 k-points): 20 s on 4 vCPUs (AMD EPYC).", "Together these used 13 vCPU-hours."]}}], "notes_on_the_results": {"notes": ["VASP then ran DD-RSH-CAM on four of the defect's structures and on the perfect cell, with the atoms held. Those are the states that were stable in r²SCAN or might become so, and the hybrid hasn't tested any other charge. The valence-band top is the perfect cell's highest level, moved by r²SCAN's step from its k-point to the true top, and the gap of 6.8 eV is DD-RSH-CAM's by our DFT code. These values leave out spin–orbit coupling, which narrows the ground state's gap by 0.03 eV. DD-RSH-CAM's share of exact exchange falls from 100% at short range to 21% at long range, which is the inverse of the crystal's electronic permittivity, and is half way between at 0.3 Å. Where a band edge is made of d levels whose shell isn't full, DD-RSH-CAM's gap can be far too wide: by 1 to 3 eV in the monoxides from MnO to NiO (Liu et al., 2020, J. Phys.: Condens. Matter 32, 015502). In our tests it is 0.7 eV too wide in TiO₂, whose shell is empty, and in LiCoO₂, whose cobalt has no moment, it is 6.5 eV where HSE06 gives 4.2.", "As the Fermi level rises through the gap, the defect's charge goes from +1 to −1. (+1/−1) lies 4.67 eV above the valence-band top and 2.11 eV below the conduction-band bottom. It takes more than one electron at once (negative U), and there the charge 0 lies 1.22 eV higher.", "Counting from the valence-band top, the study from r²SCAN's energies, in HSE06's gap of 5.8 eV, has (+1/−1) at 3.86 eV. That puts (+1/−1) 1.92 eV below HSE06's conduction-band bottom.", "At a charge of +1, it has 1 O at 0.99 Å. At a charge of −1, it has 1 Zr at 1.92 Å, 1 Hf at 2.01 Å and 4 O at 2.10 to 2.30 Å."]}, "run_times": {"this_property": ["Our DFT code, r²SCAN DFPT permittivity and Born charges with their ground state (12 atoms, 90 k-points, 90-point k-mesh for the density and further k-points of its own for the field's response): 11 s on 16 vCPUs (AMD EPYC).", "Our DFT code, RPA@r²SCAN dielectric matrix at one q-point with its ground state (12 atoms, 4 k-points, 1,206 empty bands, 150 eV screening cutoff): 18 s on 16 vCPUs (Intel Xeon).", "Our DFT code, DD-RSH-CAM single point (12 atoms, 36 k-points): 51 s on 16 vCPUs (AMD EPYC).", "Our DFT code, DD-RSH-CAM's screened stand-in single point with band energies (12 atoms, 36 k-points, bands at 2 k-points): 80 s on 16 vCPUs (AMD EPYC).", "Our DFT code, r²SCAN single point (12 atoms, 90 k-points): 11 s on 4 vCPUs (AMD EPYC).", "Our DFT code, HSE06 single point with band energies (12 atoms, 36 k-points, bands at 2 k-points): 37 s on 16 vCPUs (AMD EPYC).", "Our DFT code, r²SCAN single point with band energies (12 atoms, 128 k-points, bands at 4 k-points): 13 s on 4 vCPUs (AMD EPYC).", "Our DFT code, r²SCAN DFPT Γ-point phonons, permittivity and Born charges with their ground state (12 atoms, 90 k-points, 90-point k-mesh for the density and further k-points of its own for the field's response): 76 s on 16 vCPUs (Intel Xeon).", "pydefect, finite-size charge corrections, 21 runs: 2 to 5 s each on 4 vCPUs (AMD EPYC), summing to 57 s.", "Its runs, timed or not, include those on the perfect crystal, and the semilocal search for the defect's structures."]}}